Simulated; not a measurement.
{"formula": "V6WMo5", "space_group": "Immm", "property": "electric field gradients and quadrupole couplings", "method": {"name": "r²SCAN", "program": "dft", "known_error": "In our tests on 74 crystals, 83 quadrupole couplings of various elements lay typically 10% from the measured ones, and within 25% four times in five, though small ones can be far off."}, "notes": ["Spin–orbit coupling is left out, which can move the gradients at and beside W. In our tests it moved some heavy elements' by next to nothing, and Bi's in Bi₂Se₃ by over half."], "caution": "Some of these results are doubtful; see the notes after them.", "structure": {"cell": {"a": 4.324, "b": 6.126, "c": 12.966}, "sites": [["V", "4g", 0, 0.2512, 0], ["V", "8l", 0, 0.2494, 0.3329], ["W", "2b", 0, 0.5, 0.5], ["Mo", "2c", 0.5, 0.5, 0], ["Mo", "4i", 0, 0, 0.1658], ["Mo", "4j", 0.5, 0, 0.3331]], "relaxed_in": "r²SCAN", "starting_structure": "a calculated one from the Alexandria database"}, "values": {"sites": null}, "ground_state": {"method": "r²SCAN", "program": "dft", "energy_above_hull_meV_per_atom": 2, "magnetic_order": "none"}, "notes_on_the_results": {"notes": ["The gradients are for atoms at rest. Vzz is the tensor's principal value of largest size, in 10²¹ V/m², and η its asymmetry. C_Q is the size of eQVzz/h, for ⁵¹V, which has spin 7/2 and Q = −52 mb (Stone, IAEA, INDC(NDS)-0833, 2021). A site's number counts its element's sites in the structure's order. None is given as a value, since a gradient at V didn't settle.", "At V1, Vzz = +0.50 along c and η = 0.80, so ⁵¹V has C_Q = 0.625 MHz and its highest NQR line at 0.125 MHz. A coarser mesh of k-points changes it by 25%.", "The gradient at V2 didn't settle, since its Vzz of about −0.47 changes by 0.12 on a coarser mesh of k-points.", "By Löwdin's projections, V1's d orbitals hold 3.94 electrons, and dxy + dx²−y² − (dxz + dyz)/2 − dz² is +0.02, with z along the axis of Vzz. These counts move charge from anions to cations, so they compare only between sites with like neighbours, and to about 0.03 electron. A positive imbalance makes Vzz more positive, but uneven p orbitals, which aren't counted, often outweigh it.", "Vzz at other sites: W −0.81, Mo1 −0.99, Mo2 +0.59, Mo3 +0.21. Vzz at W, Mo2 and Mo3 is unsure, since it changes much with the k-points.", "At another element's site that isn't called unsure, a coarser mesh of k-points may change the gradient by up to a quarter, or by 0.04 × 10²¹ V/m² where it is small."]}, "run_times": {"this_property": ["r²SCAN single point with electric field gradients, 2 runs (12 atoms): 11 s (540 k-points) and 13 s (1,125 k-points) on 16 vCPUs (AMD EPYC).", "r²SCAN single point (12 atoms, 540 k-points): 12 s on 16 vCPUs (AMD EPYC).", "Together these used 9.6 vCPU-minutes."]}}